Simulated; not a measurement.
{"material": "Cmcm YGe₃(010) on I4₁/amd MoB(001)", "family": "joints between two conductors", "design": {"substrate": "MoB", "film": "YGe3", "fit": 1}, "method": "One abrupt interface between two stoichiometric slabs in vacuum, at 0 K, with the film strained to the substrate. Indices are on the axes of each space group's standard setting. Each crystal was relaxed beforehand in r²SCAN+rVV10 in VASP. The learned potential PET-MAD ranked its faces and endings, and with D3 chose the arrangement, and but for magnetic metals and some other magnets set the film's thinning and inner displacements and each slab's far face, which DFT holds as they are. r²SCAN+rVV10 in our DFT code (PAW, 480 eV, dipole correction) relaxed up to 6 Å on each side of the interface, and the same atoms of each slab alone, for up to three pairs of endings. The values are those of the pair with the highest work of separation less the cost of its two cuts, which is the potential's less what the bare slabs gain in DFT. That pair's bare film is then compared, by its shape, with a table, made once beforehand, of the substrates that this library's calculations relaxed for the same cut of its face. Here the most like of them lies clearly above the lowest in a cell that tiles this one, of those with no more paired anions. So the film is also started from that lowest slab, strained to fit, and relaxed and run in the same way as the search's. It ends 0.34 J/m² lower, so the work of separation, the film's bare levels and the contact potential are that film's.", "check_against_measurements": {"summary": "The works were compared with published values for 30 pairs. The 6 pairs of solid elements, whose values rest on estimated surface energies, were 0.27 J/m² off (root mean square), but the 24 of a metal on a carbide, nitride or boride, mostly measured as liquid drops and then raised by 28% (the median by which the solid metals' calculated surface energies exceed their liquids' measured surface tensions), were 1.3 J/m² too high on average, and their differences hardly beat predicting none (1.15 against 1.26 J/m²). The work functions of 41 faces, nearly all of elements, were 0.31 eV off, and 0.11 eV too low on average. Works between other compounds, and the distance, are unchecked. About a fifth of the library was added after this comparison: most of its magnets, ordered alloys and semimetals, every crystal of over 24 atoms, and those with Pr, Nd or a noble gas.", "properties": {"work of separation": {"bar": "missed, with an error in a change of 1.18 J/m², against a bar of 0.45 and 1.44 for predicting no change", "least_change_taken_as_resolved": "1.45 J/m²"}, "contact potential": {"bar": "missed, with an error in a change of 0.41 eV, against a bar of 0.30 and 0.82 for predicting no change", "least_change_taken_as_resolved": "0.45 eV"}}}, "warnings": ["Nothing tests how far the two crystals would react in time, or whether this interface could be grown. Other faces, endings or oxygen contents can give very different values."], "caution": "Some of these results are doubtful; see the notes after them.", "substrate": {"formula": "MoB", "space_group": "I4_1/amd", "lattice_lengths_A": [3.115, 3.115, 16.951], "face": "(001)", "cells_in_the_ending": 1, "outer_planes_before_relaxing": "B, Mo at 0.7 Å, Mo at 2.5 Å", "on_the_relaxed_bare_face": "each element's outermost atom lies at a depth of 0.0 Å for B and 0.4 Å for Mo", "bare_work_function_eV": 4.66}, "film": {"formula": "YGe3", "space_group": "Cmcm", "lattice_lengths_A": [3.998, 21.045, 3.886], "face": "(010)", "cells_in_the_ending": 1, "outer_planes_before_relaxing": "Ge₂, Y at 2.3 Å", "on_the_relaxed_bare_face": "each element's outermost atom lies at a depth of 0.0 Å for Ge and 2.8 Å for Y", "note": "The lattice lengths are the unstrained crystal's, and the bare levels the strained film's.", "bare_work_function_eV": 4.96}, "fit": "5 cells of YGe₃(010) on 8 of MoB(001), with [201] along [1-10], in 77.6 Å² and 176 atoms; the film is strained by +1.4% and −1.5% in the plane and +0.2% along its normal", "values": {"work_of_separation_J_per_m2": 2.78, "shortest_distance_across_A": 2.16, "contact_potential_eV": 0.3}, "standard_errors": {}, "definitions": {"work_of_separation_J_per_m2": "The energy to part the interface into two relaxed slabs, with the film still strained.", "shortest_distance_across_A": "The shortest distance between an atom of the substrate and one of the film.", "contact_potential_eV": "The film's work function less the substrate's, on the bare faces that join."}, "search": ["the learned potential PET-MAD, with D3's dispersion, relaxed 32 placings of 3 pairs of endings, and has a work of separation of 3.05 J/m² for this one, against its own bare slabs", "MoB ends, before relaxing and in one cell of its face, in B, Mo at 0.7 Å, Mo at 2.5 Å", "YGe₃ ends, before relaxing and in one cell of its face, in Ge₂, Y at 2.3 Å"], "other_endings": ["with YGe₃ ending in Y, Ge at 1.0 Å, Ge at 2.6 Å, the search's own cells rank 0.64 J/m² behind in the same DFT, and that pair was taken no further", "with YGe₃ ending in Ge₂, Ge₂ at 2.5 Å, the search's own cells rank 1.26 J/m² behind in the same DFT, and that pair was taken no further"], "bonding": "shortest distance across 2.16 Å (Ge–B, the film's atom first); contacts within 1.17 times their covalent radii and 0.7 Å of both atoms' shortest: Ge–B 10.3 per nm² at 2.16–2.23 Å, Ge–Mo 12.9 per nm² at 2.61–2.76 Å", "structure": {"cell_A": [[6.23, 6.23, 0.0], [-6.23, 6.23, 0.0], [0.0, 0.0, 46.08]], "symbols": "B Mo Mo B B Mo Mo B B Mo Mo B B Mo Mo B B Mo Mo B B Mo Mo B B Mo Mo B B Mo Mo B B Mo Mo B B Mo Mo B B Mo Mo B B Mo Mo B B Mo Mo B B Mo Mo B B Mo Mo B B Mo Mo B B Mo Mo B B Mo Mo B B Mo Mo B B Mo Mo B B Mo Mo B B Mo Mo B B Mo Mo B B Mo Mo B Ge Ge Y Ge Ge Y Ge Ge Ge Ge Y Ge Ge Y Ge Ge Ge Ge Y Ge Ge Y Ge Ge Ge Ge Y Ge Ge Y Ge Ge Ge Ge Y Ge Ge Y Ge Ge Ge Ge Y Ge Ge Y Ge Ge Ge Ge Y Ge Ge Y Ge Ge Ge Ge Y Ge Ge Y Ge Ge Ge Ge Y Ge Ge Y Ge Ge Ge Ge Y Ge Ge Y Ge Ge", "substrate_atoms": 96, "positions_from_the_learned_potential_A": [[-1.56, 3.12, 7.12], [-0.0, 4.67, 7.44], [-1.56, 3.11, 9.35], [-0.0, 4.67, 9.98], [-1.56, 4.67, 11.05], [-0.0, 6.23, 11.75], [-1.55, 4.67, 13.51], [-0.0, 6.23, 14.24], [-3.12, 4.67, 15.21], [-1.58, 6.2, 15.94], [-3.12, 4.67, 18.14], [-1.53, 6.25, 18.22], [-1.56, 6.23, 7.12], [-0.0, 7.79, 7.44], [-1.56, 6.23, 9.35], [-0.0, 7.79, 9.98], [-1.56, 7.79, 11.05], [-0.0, 9.35, 11.75], [-1.56, 7.79, 13.53], [-0.0, 9.35, 14.25], [-3.11, 7.78, 15.28], [-1.57, 9.36, 15.96], [-3.1, 7.78, 17.84], [-1.53, 9.31, 18.26], [-4.67, 6.23, 7.12], [-3.12, 7.79, 7.44], [-4.67, 6.23, 9.35], [-3.12, 7.79, 9.98], [1.56, 1.56, 11.05], [3.11, 3.12, 11.75], [-4.67, 7.79, 13.53], [-3.12, 9.34, 14.23], [-0.0, 1.55, 15.27], [1.57, 3.13, 15.95], [0.0, 1.56, 17.75], [1.52, 3.08, 18.26], [1.56, 3.12, 7.12], [3.11, 4.67, 7.44], [1.56, 3.11, 9.35], [3.11, 4.67, 9.98], [1.56, 4.67, 11.05], [3.11, 6.23, 11.75], [1.56, 4.67, 13.53], [3.12, 6.23, 14.23], [-0.0, 4.67, 15.28], [1.57, 6.21, 15.95], [-0.0, 4.66, 17.85], [1.53, 6.25, 18.24], [1.56, 6.23, 7.12], [3.11, 7.79, 7.44], [1.56, 6.23, 9.35], [3.11, 7.79, 9.98], [1.56, 7.79, 11.05], [-3.12, 3.12, 11.75], [1.56, 7.79, 13.53], [3.11, 9.35, 14.22], [-0.0, 7.79, 15.28], [1.58, 9.37, 15.94], [0.0, 7.79, 17.77], [1.52, 9.32, 18.22], [1.56, 9.35, 7.12], [-3.12, 4.67, 7.44], [1.56, 9.34, 9.35], [-3.12, 4.67, 9.98], [1.56, 10.9, 11.05], [-3.12, 6.23, 11.75], [1.55, 10.9, 13.51], [-3.11, 6.23, 14.22], [0.0, 10.9, 15.28], [-4.65, 6.21, 15.94], [0.0, 10.91, 17.85], [-4.7, 6.27, 18.22], [-1.56, 9.35, 7.12], [-0.0, 10.9, 7.44], [-1.56, 9.34, 9.35], [-0.0, 10.9, 9.98], [4.67, 4.67, 11.05], [-0.0, 0.0, 11.75], [-1.55, 10.9, 13.53], [0.0, 12.46, 14.25], [3.12, 4.67, 15.26], [4.66, 6.21, 15.96], [3.11, 4.66, 17.92], [4.7, 6.25, 18.27], [4.67, 6.23, 7.12], [-0.0, 1.56, 7.44], [4.67, 6.23, 9.35], [-0.0, 1.56, 9.98], [4.67, 7.79, 11.05], [-0.0, 3.12, 11.75], [4.67, 7.79, 13.53], [-0.0, 3.11, 14.25], [3.11, 7.79, 15.28], [-1.58, 3.13, 15.94], [3.11, 7.79, 17.84], [-1.53, 3.08, 18.22], [0.01, 7.81, 38.97], [-1.21, 10.3, 38.96], [-1.85, 8.44, 36.51], [0.64, 9.68, 35.61], [-1.23, 10.31, 34.02], [0.02, 7.82, 33.04], [0.64, 9.69, 30.79], [-1.85, 8.44, 30.76], [0.64, 9.68, 28.31], [-1.86, 8.44, 28.29], [-1.23, 10.31, 26.03], [0.01, 7.82, 25.06], [-1.87, 8.45, 23.48], [-0.62, 5.96, 22.55], [0.01, 7.82, 20.38], [-1.18, 10.34, 20.18], [-1.23, 4.08, 38.97], [-2.46, 6.57, 38.96], [-3.1, 4.7, 36.51], [-0.61, 5.95, 35.61], [-2.48, 6.57, 34.02], [-1.23, 4.08, 33.04], [-0.61, 5.95, 30.79], [-3.1, 4.7, 30.76], [-0.61, 5.95, 28.31], [-3.1, 4.7, 28.29], [-2.48, 6.57, 26.03], [-1.23, 4.08, 25.06], [-3.1, 4.7, 23.47], [-1.83, 2.22, 22.55], [-1.27, 4.1, 20.21], [-2.52, 6.53, 20.2], [3.75, 6.57, 38.97], [2.53, 9.06, 38.96], [1.88, 7.19, 36.51], [-1.85, 2.21, 35.61], [2.51, 9.06, 34.02], [3.75, 6.57, 33.04], [-1.85, 2.21, 30.79], [1.89, 7.19, 30.76], [-1.85, 2.21, 28.31], [1.88, 7.19, 28.29], [2.51, 9.06, 26.03], [3.75, 6.57, 25.06], [1.89, 7.18, 23.48], [3.13, 4.7, 22.43], [3.72, 6.62, 20.19], [2.52, 9.06, 20.21], [2.51, 2.83, 38.97], [1.28, 5.32, 38.96], [0.64, 3.45, 36.51], [3.13, 4.7, 35.61], [1.26, 5.33, 34.02], [2.51, 2.83, 33.04], [3.13, 4.7, 30.79], [0.64, 3.46, 30.76], [3.13, 4.7, 28.31], [0.64, 3.46, 28.29], [1.26, 5.32, 26.03], [2.51, 2.83, 25.06], [0.65, 3.47, 23.48], [-4.36, 7.19, 22.54], [2.56, 2.78, 20.17], [1.19, 5.3, 20.17], [-4.97, 5.32, 38.97], [0.04, 1.58, 38.96], [5.62, 5.95, 36.51], [-4.35, 7.19, 35.61], [0.01, 1.59, 34.02], [-4.97, 5.33, 33.04], [-4.35, 7.19, 30.79], [5.62, 5.95, 30.76], [-4.35, 7.19, 28.31], [5.62, 5.95, 28.29], [0.01, 1.59, 26.03], [-4.97, 5.33, 25.06], [5.61, 5.94, 23.48], [0.65, 9.67, 22.56], [-4.94, 5.28, 20.21], [0.01, 1.58, 20.33]], "relaxed_positions_A": [[-1.56, 3.12, 7.12], [-0.0, 4.67, 7.44], [-1.56, 3.11, 9.35], [-0.0, 4.67, 9.98], [-1.56, 4.67, 11.05], [-0.0, 6.23, 11.75], [-1.56, 4.68, 13.52], [-0.0, 6.23, 14.25], [-3.12, 4.67, 15.25], [-1.57, 6.21, 15.97], [-3.12, 4.67, 18.07], [-1.53, 6.26, 18.26], [-1.56, 6.23, 7.12], [-0.0, 7.79, 7.44], [-1.56, 6.23, 9.35], [-0.0, 7.79, 9.98], [-1.56, 7.79, 11.05], [-0.0, 9.35, 11.75], [-1.56, 7.79, 13.53], [-0.0, 9.35, 14.25], [-3.11, 7.79, 15.27], [-1.56, 9.36, 15.97], [-3.11, 7.8, 17.85], [-1.54, 9.34, 18.27], [-4.67, 6.23, 7.12], [-3.12, 7.79, 7.44], [-4.67, 6.23, 9.35], [-3.12, 7.79, 9.98], [1.56, 1.56, 11.05], [3.11, 3.12, 11.75], [-4.67, 7.79, 13.54], [-3.11, 9.35, 14.25], [-0.0, 1.56, 15.27], [1.57, 3.13, 15.97], [-0.0, 1.56, 17.77], [1.54, 3.1, 18.28], [1.56, 3.12, 7.12], [3.11, 4.67, 7.44], [1.56, 3.11, 9.35], [3.11, 4.67, 9.98], [1.56, 4.67, 11.05], [3.11, 6.23, 11.75], [1.56, 4.67, 13.54], [3.11, 6.23, 14.25], [-0.0, 4.67, 15.26], [1.56, 6.22, 15.97], [0.0, 4.66, 17.84], [1.54, 6.24, 18.27], [1.56, 6.23, 7.12], [3.11, 7.79, 7.44], [1.56, 6.23, 9.35], [3.11, 7.79, 9.98], [1.56, 7.79, 11.05], [-3.12, 3.12, 11.75], [1.56, 7.79, 13.53], [3.11, 9.35, 14.24], [-0.0, 7.79, 15.27], [1.57, 9.37, 15.97], [-0.0, 7.79, 17.78], [1.53, 9.32, 18.25], [1.56, 9.35, 7.12], [-3.12, 4.67, 7.44], [1.56, 9.34, 9.35], [-3.12, 4.67, 9.98], [1.56, 10.9, 11.05], [-3.12, 6.23, 11.75], [1.55, 10.9, 13.52], [-3.11, 6.23, 14.24], [0.0, 10.91, 15.26], [-4.66, 6.21, 15.96], [-0.0, 10.92, 17.84], [-4.7, 6.27, 18.26], [-1.56, 9.35, 7.12], [-0.0, 10.9, 7.44], [-1.56, 9.34, 9.35], [-0.0, 10.9, 9.98], [4.67, 4.67, 11.05], [-0.0, 0.0, 11.75], [-1.56, 10.91, 13.53], [0.0, 12.46, 14.26], [3.11, 4.67, 15.26], [4.66, 6.22, 15.97], [3.11, 4.67, 17.82], [4.69, 6.25, 18.28], [4.67, 6.23, 7.12], [-0.0, 1.56, 7.44], [4.67, 6.23, 9.35], [-0.0, 1.56, 9.98], [4.67, 7.79, 11.05], [-0.0, 3.12, 11.75], [4.67, 7.79, 13.54], [-0.0, 3.12, 14.26], [3.11, 7.79, 15.27], [-1.58, 3.13, 15.96], [3.11, 7.78, 17.85], [-1.53, 3.08, 18.26], [0.0, 7.79, 39.0], [-1.22, 10.28, 39.0], [-1.87, 8.42, 36.55], [0.63, 9.66, 35.65], [-1.24, 10.29, 34.06], [0.0, 7.8, 33.08], [0.63, 9.67, 30.82], [-1.86, 8.42, 30.8], [0.63, 9.66, 28.35], [-1.87, 8.42, 28.32], [-1.24, 10.29, 26.07], [0.0, 7.8, 25.1], [-1.88, 8.44, 23.52], [-0.65, 5.96, 22.59], [0.0, 7.8, 20.4], [-1.18, 10.23, 20.21], [-1.24, 4.05, 39.0], [-2.47, 6.55, 39.0], [-3.11, 4.68, 36.55], [-0.62, 5.92, 35.65], [-2.49, 6.55, 34.06], [-1.24, 4.06, 33.08], [-0.62, 5.93, 30.82], [-3.11, 4.68, 30.8], [-0.62, 5.92, 28.35], [-3.11, 4.68, 28.32], [-2.49, 6.55, 26.07], [-1.24, 4.06, 25.1], [-3.11, 4.68, 23.53], [-1.83, 2.21, 22.59], [-1.23, 4.06, 20.23], [-2.49, 6.6, 20.24], [3.74, 6.55, 39.0], [2.52, 9.04, 39.0], [1.87, 7.17, 36.55], [-1.86, 2.19, 35.65], [2.5, 9.04, 34.06], [3.74, 6.55, 33.08], [-1.86, 2.19, 30.82], [1.87, 7.17, 30.8], [-1.87, 2.19, 28.35], [1.87, 7.17, 28.32], [2.5, 9.04, 26.07], [3.74, 6.55, 25.1], [1.88, 7.15, 23.52], [3.12, 4.68, 22.42], [3.83, 6.62, 20.24], [2.49, 8.99, 20.24], [2.5, 2.81, 39.0], [1.27, 5.3, 39.0], [0.63, 3.43, 36.55], [3.12, 4.68, 35.65], [1.25, 5.3, 34.06], [2.5, 2.81, 33.08], [3.12, 4.68, 30.82], [0.63, 3.43, 30.8], [3.12, 4.68, 28.35], [0.63, 3.43, 28.32], [1.25, 5.3, 26.07], [2.5, 2.81, 25.1], [0.65, 3.45, 23.52], [-4.4, 7.15, 22.59], [2.41, 2.74, 20.23], [1.18, 5.36, 20.21], [-4.98, 5.3, 39.0], [0.03, 1.56, 39.0], [5.61, 5.92, 36.55], [-4.36, 7.17, 35.65], [0.0, 1.57, 34.06], [-4.98, 5.3, 33.08], [-4.36, 7.17, 30.82], [5.61, 5.93, 30.8], [-4.36, 7.17, 28.35], [5.61, 5.93, 28.32], [0.0, 1.57, 26.07], [-4.98, 5.3, 25.1], [5.59, 5.91, 23.52], [0.66, 9.63, 22.59], [-4.99, 5.3, 20.23], [0.0, 1.56, 20.38]], "largest_force_eV_per_A": 0.064}, "notes_on_the_results": {"warnings": ["Alone, the slab of YGe₃ has rearranged, moving an atom of Ge by 1.7 Å. Its bare levels are that slab's, and the work is measured against it.", "The joined cell is the search's own, and wasn't started again from the lower bare film, so it may not be the lowest. A lower one would have a higher work, and could have another line-up and dipole.", "The comparison with measurements had each search's own bare slabs and joined cell, so it doesn't test a work that is found this way."]}, "run_times": ["structure search with the learned potential PET-MAD and D3 (176 atoms): 318 s on 16 vCPUs (AMD EPYC).", "r²SCAN+rVV10 relaxation of a slab in our DFT code, 4 runs (80 to 176 atoms): 88 to 534 s each on 16 vCPUs (AMD EPYC).", "r²SCAN+rVV10 single point of a slab in our DFT code, 2 runs (176 atoms): 236 to 264 s each on 60 vCPUs (Intel Xeon).", "r²SCAN+rVV10 single point of a slab in our DFT code, 2 runs (80 to 96 atoms): 37 to 91 s each on 16 vCPUs (AMD EPYC, Intel Xeon).", "r²SCAN+rVV10 relaxation of a slab in our DFT code, 5 runs (80 to 176 atoms): 202 to 4,026 s each on 16 vCPUs (AMD EPYC).", "r²SCAN+rVV10 single point of a slab in our DFT code, 2 runs (80 atoms): 316 to 511 s each on 16 vCPUs (AMD EPYC).", "r²SCAN+rVV10 single point of a slab in our DFT code (176 atoms): 574 s on 60 vCPUs (Intel Xeon).", "r²SCAN+rVV10 relaxation of the film that starts from the table's slab in our DFT code (80 atoms): 57 s on 16 vCPUs (Intel Xeon).", "r²SCAN+rVV10 single point of the film that starts from the table's slab in our DFT code (80 atoms): 65 s on 16 vCPUs (Intel Xeon)."]}